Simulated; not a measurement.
{"formula": "Cu2Cr3HfS8", "space_group": "Pmna", "property": "relaxed structure and formation energy", "method": {"name": "r²SCAN", "program": "dft", "known_error": "On magnetic metals in our tests, it missed measured formation enthalpies by 0.08 eV per atom and volumes by 2% on average. Its competing phases and elements may have used one too. Put on one zero, their energies agreed within 0.13 meV per atom in nine of ten, but about one magnetic run in fifty ended in another state."}, "notes": ["A learned potential took the relaxation's first steps, and DFT finished it. No distortion of lower symmetry was looked for, except any that an order of spins or orbitals brings, so the crystal may be unstable against one.", "The values with spin–orbit coupling rest on a further run, with no atom moved and the spins started along c. All the others leave it out.", "The hull is built from a list of measured and predicted phases of these elements, in the same method. Most of those were relaxed by a learned potential and then loosely by DFT, which in a few left the potential's cell as it was.", "In our tests the cohesive energies of 22 transition metals missed by 0.4 eV per atom on average, and a compound carries its elements' errors in proportion.", "The states at the Fermi level are averaged over about 0.1 eV.", "A label such as Cr1 counts that element's sites, in the structure's order.", "Our list of phases has no other structure of this formula, so none was compared.", "Without a U, r²SCAN can turn an insulating sulfide or selenide with moments into a metal, as r²SCAN did GaV₄S₈ in our tests, though most such metals had no gap in HSE06 either.", "r²SCAN can give a metal moments that are too large, or that the real one lacks, and can choose the wrong order."], "values": {"formation_energy_eV_per_atom": -1.072, "energy_above_hull_meV_per_atom": 0, "cohesive_energy_eV_per_atom": 4.52, "band_gap_eV": 0.0, "states_at_fermi_level_per_eV_per_atom": 0.32, "unenhanced_sommerfeld_coefficient_mJ_per_K2_per_mol_of_atoms": 0.76, "density_g_per_cm3": 4.78, "volume_Å3_per_atom": 17.81, "magnetic_order": "ferromagnetic", "kind_of_order_is_decided_in_this_method": true, "net_moment_μB_per_formula_unit": 8.12, "formation_energy_with_spin_orbit_eV_per_atom": -1.071, "band_gap_with_spin_orbit_eV": 0.0, "states_at_fermi_level_with_spin_orbit_per_eV_per_atom": 0.32, "dimensions_of_bonding": 3, "is_polar": false, "nearest_neighbours_Å": {"Cu–S": 2.26, "Cr–S": 2.4, "Hf–S": 2.52}, "neighbours": {"Cu": "4 S (1 at 2.26, 2 at 2.27 and 1 at 2.28 Å) [CuS₄ tetrahedron]", "Cr1 and Cr2": "6 S at 2.40 to 2.43 Å [CrS₆ octahedron, angles 85 to 95°]", "Hf": "6 S (4 at 2.52 and 2 at 2.53 Å) [HfS₆ octahedron, angles 86 to 94°]", "S1": "1 Cu at 2.26 Å and 3 Cr (1 at 2.40 and 2 at 2.41 Å)", "S2 and S3": "1 Cu at 2.27 to 2.28 Å, 2 Cr at 2.41 to 2.43 Å and 1 Hf at 2.52 to 2.53 Å"}, "shortest_distances_of_other_pairs_Å": {"Cr–Hf": 3.52, "Cr–Cr": 3.54}, "lowest_mixture_of_other_formulas": [{"formula": "CuCr2S4", "space_group": "Fd-3m", "share_of_atoms": 0.5, "formation_energy_eV_per_atom": -0.89, "structure_is_from": "the Materials Project"}, {"formula": "CuCrHfS4", "space_group": "Imma", "share_of_atoms": 0.5, "formation_energy_eV_per_atom": -1.254, "structure_is_from": "the Materials Project"}], "energy_above_that_mixture_meV_per_atom": 0}, "structure": {"cell": {"a": 7.101, "b": 7.036, "c": 9.983}, "sites": [["Cu", "4h", 0, 0.2369, 0.3737], ["Cr", "2a", 0, 0, 0], ["Cr", "4g", 0.25, 0.748, 0.25], ["Hf", "2d", 0, 0.5, 0], ["S", "4h", 0, 0.0215, 0.7603], ["S", "4h", 0, 0.488, 0.747], ["S", "8i", 0.2429, 0.2387, 0.9916]], "relaxed_in": "r²SCAN", "before_relaxation": {"source": "a guess, made by putting other elements into another crystal's structure, and relaxing or resizing it with learned potentials", "space_group": "Pmna", "cell": {"a": 7.125, "b": 7.02, "c": 9.974}, "sites": [["Cu", "4h", 0, 0.2371, 0.3741], ["Cr", "2a", 0, 0, 0], ["Cr", "4g", 0.25, 0.7488, 0.25], ["Hf", "2d", 0, 0.5, 0], ["S", "4h", 0, 0.0212, 0.7596], ["S", "4h", 0, 0.4879, 0.7478], ["S", "8i", 0.2425, 0.2395, 0.9924]]}}, "notes_on_the_results": {"notes": ["Through its 4 S, Cu shares corners with 9 Cr and 3 Hf. Through its 6 S, each Cr shares edges with 4 Cr and 2 Hf, and corners with 6 Cu. Through its 6 S, Hf shares edges with 6 Cr, and corners with 6 Cu.", "The formation energy is relative to fcc Cu, antiferromagnetic bcc Cr, hcp Hf and orthorhombic S₈.", "The relaxed crystal is itself among the listed phases, one built by analogy with a form of Cu₂Cr₃TaS₈.", "Its Fermi level lies about 0.4 eV below a gap of about 0.3 eV, with 2 holes between them for every 28 atoms."]}, "run_times": {"relaxation_and_ground_state": ["The learned potential PET-OMat, first guess at the structure, which DFT may not use (28 atoms): 11 s on 4 vCPUs (AMD EPYC).", "r²SCAN single point (28 atoms, 24 k-points, spin-polarised): 36 s on 4 vCPUs (AMD EPYC).", "r²SCAN single point, 18 runs: from 16 s (28 atoms, 96 k-points, light settings) to 2.3 min (56 atoms, 48 k-points, spin-polarised, light settings) on 16 vCPUs (AMD EPYC), summing to 16 min.", "r²SCAN relaxation (28 atoms, 90 k-points, spin-polarised, 5 steps): 44 s on 16 vCPUs (AMD EPYC).", "r²SCAN single point with band energies, 2 runs (28 atoms, 192 k-points, spin-polarised): 51 s (bands at 4 k-points) and 1.7 min (bands at 114 k-points) on 16 vCPUs (AMD EPYC).", "r²SCAN single point with density of states (28 atoms, 32 k-points, 256-point k-mesh for the density of states, spin-polarised): 43 s on 16 vCPUs (AMD EPYC).", "r²SCAN+SOC single point with density of states (28 atoms, 32 k-points, 256-point k-mesh for the density of states): 15 min on 16 vCPUs (AMD EPYC).", "Together these used 9.3 vCPU-hours."]}}